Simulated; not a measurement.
{"formula": "Cd3BeS4", "space_group": "P-43m", "property": "point defect", "of": {"defect": "Cd on S's site"}, "method": {"name": "r²SCAN supercell at one k-point, searched from several starting structures in PBEsol, corrected for its size, and set against HSE06's band edges", "program": "VASP 6.6.1, with our DFT code for the band edges and the permittivity, and pydefect 0.10.1 for the correction"}, "notes": ["Only the nearest neighbours are listed, so longer bonds may be left out.", "The remaining notes are on the crystal's structure and ground state.", "The gap in r²SCAN is typically 20 to 30% too narrow, by our tests."], "caution": "Some of these results are doubtful; see the notes after them.", "structure": {"cell": {"a": 5.616}, "sites": [["Cd", "3c", 0, 0.5, 0.5], ["Be", "1a", 0, 0, 0], ["S", "4e", 0.2216, 0.2216, 0.2216]], "relaxed_in": "r²SCAN", "starting_structure": "a calculated one from the Alexandria database"}, "values": {"stable_charges": null, "transition_levels": null, "formation_energy_with_fermi_level_at_valence_band_top_eV": null, "formation_energy_with_fermi_level_in_mid_gap_eV": null}, "ground_state": {"method": "r²SCAN", "program": "our DFT code", "energy_above_hull_meV_per_atom": 51, "magnetic_order": "none"}, "notes_on_the_results": {"notes": ["Charges from +2 to −4 were calculated, in a supercell of 48 atoms whose images lie 9.7 Å apart. There, at one mean-value k-point, away from Γ, VASP relaxed 24 defect structures with PBEsol, and then, with r²SCAN, the best at each charge that the defect held. A relaxation stops, often at its first step in the second functional, once it is predicted to gain under 4 meV more in the first or 8 meV in the second, and that gain is counted. One that runs out of steps may have up to 50 meV left. The size correction (after Kumagai and Oba) uses a static permittivity of 9.0.", "The band edges are HSE06's, by our DFT code, 2.8 eV apart. Aligned by the mean electrostatic potential, HSE06's valence-band top lies 0.42 eV below r²SCAN's, and its conduction-band bottom 0.16 eV above r²SCAN's, whose gap is 2.18 eV with the supercell's settings. Unless it is said below, a deep level stays put while those edges move, so its depth changes by that edge's shift.", "The defect's levels aren't settled, since at a charge of −4 the whole cell rearranged. Started from the same rearrangement, the perfect supercell gains nothing that matters in PBEsol, so the rearrangement is the defect's own, and reaches too far for this cell.", "The study goes on without counting those runs of the defect, so none of the numbers below is settled. That leaves no calculated state at a charge of −4, though one there may be stable. It may lie far lower, so any formation energy below may be far too high, and any charge beyond those that were calculated is a guess. As the Fermi level rises through the gap, the defect's charge goes from +2 to +1, then 0. (+2/+1) lies 1.85 eV above the valence-band top and 0.91 eV below the conduction-band bottom: its electron traps itself on and around one Cd (one with 1 Be neighbour), though it is at the point of spreading. That comes from the closed shell's own orbital, counted from the band edge, which avoids the self-interaction that spreads such a carrier. This level moves with that edge, so HSE06's shift is no part of its depth. In our tests an electron that spreads this far over its neighbours came out up to 1 eV deeper than in HSE06, where that charge often wasn't stable. (+1/0) isn't settled: it comes out 2.15 eV above the valence-band top and 0.61 eV below the conduction-band bottom, but would move towards the trapped electron's level by as much as that one is too deep. The crossing (+2/0) doesn't depend on that, and lies 2.00 eV above the valence-band top.", "At a charge of 0, it has 1 Be at 2.36 Å and 3 Cd at 2.81 Å, where S had 1 Be at 2.16 Å and 3 Cd at 2.54 Å, and lies 0.5 Å off the site. At a charge of +2, it has 1 Be at 2.68 Å, 3 Cd at 2.96 to 3.00 Å and 1 S at 3.21 Å, where S had 1 Be at 2.16 Å and 3 Cd at 2.54 Å, and lies 0.3 Å off the site, and one Be atom has moved 0.8 Å away from the defect's site. At a charge of +1 the defect has the trapped electron. 25% of its orbital is on one Cd, with 21% in all on two more Cd nearby. The first Cd's bond to Be, of 2.68 Å, shortens by 0.16 Å. Of the atoms that hold it, two Cd close from 4.43 to 3.15 Å.", "Formation energy, not settled: 1.32 eV with the Fermi level in mid-gap (−1.43 eV at the valence-band top and 2.56 eV at the conduction-band bottom), under the conditions of growth that favour the defect most, with chemical potentials, counted from the elements at 0 K, of 0.00 eV for Cd and −1.62 eV for S, in equilibrium with elemental Cd and solid CdS from the Materials Project. Under the conditions that favour it least, it costs 3.24 eV more. Where the energy is below zero, the defect would form until it had moved the Fermi level. These energies put the crystal 51 meV per atom above its competing phases of other formulas, so it is taken as level with them, which narrows the chemical potentials' range or fixes them.", "At a charge of +1 the defect can capture a hole from the valence-band top, which frees 1.85 eV. Its luminescence isn't settled, since its levels aren't, so these numbers are only for information. The atoms then move, by 12.5 amu^½ Å in mass-weighted distance, and give 0.64 eV to phonons, so the emission peaks at 1.20 eV. Of that relaxation, 0.13 eV is the correction for the cell's size, mostly for the ions' polarisation beyond it. The motion and its forces are only those within the cell. By the forces that set off that motion, the phonons' mean energy is 26 meV, and so the Huang–Rhys factor is 25. That makes the band 0.30 eV wide at half its height in the cold, and 0.45 eV at 300 K. The two states' parabolas cross 0.56 eV up, which is the classical barrier to capture without light. Any error in HSE06's gap passes into these energies.", "These further numbers aren't settled. A state at a charge of −4 isn't counted, since the whole cell rearranged. If it is counted, then by r²SCAN's own states, at +2, +1, 0, −1, −2, −3 and −4, without the trapped one, the uncounted state at a charge of −4 misses being stable by 2.45 eV."], "on_the_method": {"known_error": "This sort of defect wasn't checked systematically, but donors' levels deeper than 0.1 eV were 0.4 eV from measured ones on average, and anion vacancies' 0.6 eV; formation energies were 0.5 eV off for Schottky and Frenkel pairs, nearly all in halides, and a like calculation of neutral oxygen vacancies was 0.8 eV off."}}, "run_times": {"this_property": ["Our DFT code, r²SCAN single point (8 atoms, 54 k-points): 6 s on 4 vCPUs (AMD EPYC).", "Our DFT code, HSE06 single point with band energies (8 atoms, 54 k-points, bands at 2 k-points): 23 s on 16 vCPUs (AMD EPYC).", "Our DFT code, r²SCAN single point with band energies (8 atoms, 5×5×5 k-mesh, bands at 4 k-points): 6 s on 4 vCPUs (AMD EPYC).", "Our DFT code, r²SCAN DFPT Γ-point phonons, permittivity and Born charges with their ground state (8 atoms, 5×5×5 k-mesh, further k-points of its own for the field's response): 24 s on 16 vCPUs (AMD EPYC).", "pydefect, finite-size charge corrections, 34 runs: 2 to 4 s each on 4 vCPUs (AMD EPYC), summing to 75 s.", "Its runs, timed or not, include those on the perfect crystal, and any on an element, but not those behind its hull of competing phases."]}}